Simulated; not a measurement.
{"material": "SrZrO₃/BaZrO₃ on LaInO₃(001)", "family": "junctions of perovskite oxides", "design": {"substrate": "LaInO3", "face": "001", "first": "SrZrO3", "second": "BaZrO3"}, "junction": "SrZrO₃/BaZrO₃ on LaInO₃(001)", "structure": "perovskite", "substrate": "LaInO₃", "face": "(001)", "method": {"program": "dft", "version": "0.2.0 for most permittivities and relaxations of superlattices", "settings": "PAW at 520 eV. Each layer is relaxed in r²SCAN as a strained bulk crystal. Its band edges are those of a dielectric-dependent hybrid, which is PBE0 with its share of exact exchange set once to the inverse of the layer's electronic permittivity in r²SCAN. r²SCAN adds the shifts from a finer k-mesh and from spin–orbit coupling. The potentials at the atoms of an r²SCAN superlattice line up the two layers, whose middles are held while the interfaces relax, and the barriers are the mean of its two interfaces'."}, "check_against_measurements": {"summary": "The barrier for holes was compared with five measured junctions (Schafranek et al., 2011; Treske et al., 2015; Baniecki et al., 2017; Kim et al., 2019; Hoffmann et al., 2026), which are too few for a verdict. Two of the five are photoemission values that their authors think 0.3 and 0.4 eV too small, and two more junctions were left out since laboratories disagree. Its mean error was 0.58 eV in a value, more than the measured values' mean size of 0.34 eV, and 0.43 eV in a change between two junctions, which beats predicting no change (0.73 eV) only through one of the five. Two barriers calculated as 1.1 eV were measured as 0.16 and 0.30 eV, and one calculated as −0.54 eV as 0.15 eV. HSE06, which hadn't been chosen beforehand, did better on the same five, with 0.37 eV in a value and 0.16 eV in a change. The barrier for electrons did worse than predicting no change, with a mean error of 1.2 eV on six junctions, whose values were derived from valence offsets and gaps, or from tunnelling fits that their authors call underestimates (Kim et al., 2017 and 2019; Cho et al., 2021). Alloys and the gaps are unchecked.", "properties": {"barrier for holes": {"bar": "missed, with too few cases, an error in a change of 0.43 eV, against a bar of 0.35 and 0.73 for predicting no change, and an error in a value of 0.58 eV, against a bar of 0.17", "least_change_taken_as_resolved": "0.75 eV"}}, "failed": {"barrier for electrons": "an error in a change of 0.83 eV, against a bar of 0.13 and 0.27 for predicting no change"}}, "warnings": "An alloy is one small ordered cell, the interfaces are undoped, and the atoms don't vibrate. Whether a layer could be grown, or would relax its strain, separate or take another structure, is untested. Each bulk layer keeps a centre of inversion, so a ferroelectric is calculated unpolarised. The superlattice's free planes can polarise. In five junctions with a titanate, barring their moves in the plane changed the r²SCAN line-up by up to 0.05 eV. Relaxed in the DFT code's r²SCAN, eleven alloys' lattice constants lay from 0.1% below to 0.8% above the interpolated ones, so an alloy's strains can be out by that much. Two B cations in equal amounts are in rock-salt order, whose gap may be far from a random alloy's. The layers share an AO plane at one interface and a BO₂ plane at the other, and the barriers are the mean of the two. Those planes leave no charge even where the cations' valences differ, so any electron gas is left out.", "definitions": "The barrier for electrons is the second layer's conduction edge less the first's, and that for holes is the first's valence edge less the second's. Of the four methods, the last is the result, and the only one that the check against measurements speaks of. The substrate only sets the lattice in the plane. Strain is positive under tension, against a lattice that in an alloy is interpolated linearly between calculated ones.", "barriers_from_the_first_layer_into_the_second_eV": {"r²SCAN": {"electrons": -0.405, "holes": -0.053}, "HSE06": {"electrons": -0.451, "holes": -0.051}, "dielectric-dependent hybrid": {"electrons": -0.498, "holes": -0.136}, "that hybrid with spin–orbit coupling": {"electrons": -0.515, "holes": -0.137}}, "calculated_alignment": "straddling (type I)", "layers": [{"material": "SrZrO₃", "is_an_ordered_model_of_an_alloy": false, "strains_along_the_cell_vectors_in_the_plane_percent": [0.46, 0.46], "principal_strains_in_the_plane_percent": [0.46, 0.46], "strain_along_the_growth_percent": -0.41, "mean_bonds_A": {"Zr–O": 2.104}, "mean_B_O_B_angles_degrees": {"in the plane": 156.8, "across the plane": 154.9}, "electronic_permittivity_r2scan": 4.25, "share_of_exact_exchange": 0.236, "orbitals_of_the_edges_r2scan": {"valence": {"O 2p": 0.988}, "conduction": {"O 2p": 0.023, "Zr 4d": 0.977}}, "gap_eV": {"r²SCAN": 4.276, "HSE06": 5.295, "dielectric-dependent hybrid": 5.925, "that hybrid with spin–orbit coupling": 5.917}, "structure_before_relaxing_A": {"symbols": ["O", "O", "O", "O", "O", "O", "O", "O", "O", "O", "O", "O", "Zr", "Zr", "Zr", "Zr", "Sr", "Sr", "Sr", "Sr"], "cell": [[5.839, 0.0, 0.0], [0.0, 5.839, 0.0], [0.0, 0.0, 8.197173]], "positions": [[1.313775, 1.605725, -0.204915], [4.233275, 1.313775, 0.204915], [1.605725, 4.525225, -0.204915], [4.525225, 4.233275, 0.204915], [0.291971, 0.0, 2.049293], [2.627529, 2.9195, 2.049293], [1.313775, 1.605725, 4.303501], [4.233275, 1.313775, 3.893672], [1.605725, 4.525225, 4.303501], [4.525225, 4.233275, 3.893672], [-0.291971, 0.0, 6.14788], [3.211471, 2.9195, 6.14788], [0.0, 0.0, 0.0], [2.9195, 2.9195, 0.0], [0.0, 0.0, 4.098586], [2.9195, 2.9195, 4.098586], [2.9195, 0.0, 2.049293], [0.0, 2.9195, 2.049293], [2.9195, 0.0, 6.14788], [0.0, 2.9195, 6.14788]]}, "structure_after_relaxing_A": {"symbols": ["O", "O", "O", "O", "O", "O", "O", "O", "O", "O", "O", "O", "Zr", "Zr", "Zr", "Zr", "Sr", "Sr", "Sr", "Sr"], "cell": [[5.839, 0.0, 0.0], [0.0, 5.839, 0.0], [0.0, 0.0, 8.186658]], "positions": [[1.268059, 1.65278, 7.861401], [4.187559, 1.26672, 0.325257], [1.651441, 4.57228, 7.861401], [4.570941, 4.18622, 0.325257], [0.442168, 0.105908, 2.046664], [2.477332, 3.025408, 2.046664], [1.268059, 1.65278, 4.418586], [4.187559, 1.26672, 3.768072], [1.651441, 4.57228, 4.418586], [4.570941, 4.18622, 3.768072], [5.396832, -0.105908, 6.139993], [3.361668, 2.813592, 6.139993], [0.0, 0.0, 0.0], [2.9195, 2.9195, 0.0], [0.0, -0.0, 4.093329], [2.9195, 2.9195, 4.093329], [2.956305, -0.166973, 2.046664], [-0.036805, 2.752527, 2.046664], [2.882695, 0.166973, 6.139993], [0.036805, 3.086473, 6.139993]]}}, {"material": "BaZrO₃", "is_an_ordered_model_of_an_alloy": false, "strains_along_the_cell_vectors_in_the_plane_percent": [-1.82, -1.82], "principal_strains_in_the_plane_percent": [-1.82, -1.82], "strain_along_the_growth_percent": 1.19, "mean_bonds_A": {"Zr–O": 2.093}, "mean_B_O_B_angles_degrees": {"in the plane": 167.8, "across the plane": 180.0}, "electronic_permittivity_r2scan": 4.5, "share_of_exact_exchange": 0.222, "orbitals_of_the_edges_r2scan": {"valence": {"O 2p": 0.99}, "conduction": {"O 2p": 0.009, "Zr 4d": 0.991}}, "gap_eV": {"r²SCAN": 3.818, "HSE06": 4.793, "dielectric-dependent hybrid": 5.291, "that hybrid with spin–orbit coupling": 5.265}, "structure_before_relaxing_A": {"symbols": ["O", "O", "O", "O", "O", "O", "O", "O", "O", "O", "O", "O", "Zr", "Zr", "Zr", "Zr", "Ba", "Ba", "Ba", "Ba"], "cell": [[5.839, 0.0, 0.0], [0.0, 5.839, 0.0], [0.0, 0.0, 8.50299]], "positions": [[1.313775, 1.605725, -0.212583], [4.233275, 1.313775, 0.212583], [1.605725, 4.525225, -0.212583], [4.525225, 4.233275, 0.212583], [0.291939, 0.0, 2.125748], [2.627561, 2.9195, 2.125748], [1.605725, 1.313775, 4.464078], [4.525225, 1.605725, 4.038912], [1.313775, 4.233275, 4.464078], [4.233275, 4.525225, 4.038912], [-0.291939, 0.0, 6.377243], [3.211439, 2.9195, 6.377243], [0.0, 0.0, 0.0], [2.9195, 2.9195, 0.0], [0.0, 0.0, 4.251495], [2.9195, 2.9195, 4.251495], [2.9195, 0.0, 2.125748], [0.0, 2.9195, 2.125748], [2.9195, 0.0, 6.377243], [0.0, 2.9195, 6.377243]]}, "structure_after_relaxing_A": {"symbols": ["O", "O", "O", "O", "O", "O", "O", "O", "O", "O", "O", "O", "Zr", "Zr", "Zr", "Zr", "Ba", "Ba", "Ba", "Ba"], "cell": [[5.839, 0.0, 0.0], [0.0, 5.839, 0.0], [0.0, 4.6e-05, 8.510154]], "positions": [[1.30317, 1.616388, 8.51029], [4.22267, 1.303158, -0.000137], [1.61633, 4.535888, 8.51029], [4.53583, 4.222658, -0.000137], [-3e-05, 1.1e-05, 2.127538], [2.91953, 2.919511, 2.127538], [1.61633, 1.303181, 4.25494], [4.53583, 1.616365, 4.255214], [1.30317, 4.222681, 4.25494], [4.22267, 4.535865, 4.255214], [5.83903, 3.4e-05, 6.382615], [2.91947, 2.919534, 6.382615], [0.0, -0.0, 0.0], [2.9195, 2.9195, 0.0], [-0.0, 2.3e-05, 4.255077], [2.9195, 2.919523, 4.255077], [2.919559, 1.1e-05, 2.127538], [-5.9e-05, 2.919511, 2.127538], [2.919441, 3.4e-05, 6.382615], [5.9e-05, 2.919534, 6.382615]]}}], "superlattice": {"thicknesses_A": {"BaZrO₃": 23.4, "SrZrO₃": 26.6}, "atoms_held": [1, 3, 6, 8, 11, 14, 17, 20, 23, 26, 29, 31, 34, 36, 39, 42, 45, 48, 51, 53, 56, 59, 63, 66, 70, 73, 76, 79, 82, 85, 89, 92, 95, 98, 102, 105, 108, 111, 115, 118], "structure_before_relaxing_A": {"symbols": ["O", "O", "O", "O", "O", "O", "O", "O", "O", "O", "O", "O", "O", "O", "O", "O", "O", "O", "O", "O", "O", "O", "O", "O", "O", "O", "O", "O", "O", "O", "O", "O", "O", "Zr", "Zr", "Zr", "Zr", "Zr", "Zr", "Zr", "Zr", "Zr", "Zr", "Zr", "Ba", "Ba", "Ba", "Ba", "Ba", "Ba", "Ba", "Ba", "Ba", "Ba", "Ba", "O", "O", "O", "O", "O", "O", "O", "O", "O", "O", "O", "O", "O", "O", "O", "O", "O", "O", "O", "O", "O", "O", "O", "O", "O", "O", "O", "O", "O", "O", "O", "O", "O", "O", "O", "O", "O", "O", "O", "Zr", "Zr", "Zr", "Zr", "Zr", "Zr", "Zr", "Zr", "Zr", "Zr", "Zr", "Zr", "Zr", "Sr", "Sr", "Sr", "Sr", "Sr", "Sr", "Sr", "Sr", "Sr", "Sr", "Sr", "Sr", "Sr"], "cell": [[5.839, 0.0, 0.0], [0.0, 5.839, 0.0], [0.0, 0.000127, 50.009562]], "positions": [[1.30317, 1.616342, 0.000136], [1.30317, 1.616388, 8.51029], [1.30317, 1.616434, 17.020444], [4.22267, 1.303204, 8.510017], [4.22267, 1.30325, 17.020171], [1.61633, 4.535842, 0.000136], [1.61633, 4.535888, 8.51029], [1.61633, 4.535934, 17.020444], [4.53583, 4.222704, 8.510017], [4.53583, 4.22275, 17.020171], [5.83897, 1.1e-05, 2.127538], [5.83897, 5.7e-05, 10.637692], [5.83897, 0.000103, 19.147846], [2.91953, 2.919511, 2.127538], [2.91953, 2.919557, 10.637692], [2.91953, 2.919603, 19.147846], [1.61633, 1.303181, 4.25494], [1.61633, 1.303227, 12.765094], [1.61633, 1.303273, 21.275248], [4.53583, 1.616365, 4.255214], [4.53583, 1.616411, 12.765368], [4.53583, 1.616457, 21.275522], [1.30317, 4.222681, 4.25494], [1.30317, 4.222727, 12.765094], [1.30317, 4.222773, 21.275248], [4.22267, 4.535865, 4.255214], [4.22267, 4.535911, 12.765368], [4.22267, 4.535957, 21.275522], [3e-05, 3.4e-05, 6.382615], [3e-05, 8e-05, 14.892769], [2.91947, 2.919534, 6.382615], [2.91947, 2.91958, 14.892769], [2.91947, 2.919626, 23.402923], [0.0, 0.0, 0.0], [0.0, 4.6e-05, 8.510154], [0.0, 9.2e-05, 17.020308], [2.9195, 2.919546, 8.510154], [2.9195, 2.919592, 17.020308], [0.0, 2.3e-05, 4.255077], [0.0, 6.9e-05, 12.765231], [0.0, 0.000115, 21.275385], [2.9195, 2.919523, 4.255077], [2.9195, 2.919569, 12.765231], [2.9195, 2.919615, 21.275385], [2.919559, 1.1e-05, 2.127538], [2.919559, 5.7e-05, 10.637692], [2.919559, 0.000103, 19.147846], [5.838941, 2.919511, 2.127538], [5.838941, 2.919557, 10.637692], [5.838941, 2.919603, 19.147846], [2.919441, 3.4e-05, 6.382615], [2.919441, 8e-05, 14.892769], [5.9e-05, 2.919534, 6.382615], [5.9e-05, 2.91958, 14.892769], [5.9e-05, 2.919626, 23.402923], [1.268059, 1.652906, 25.124331], [1.268059, 1.652906, 33.310989], [1.268059, 1.652906, 41.497647], [4.187559, 1.266846, 25.774845], [4.187559, 1.266846, 33.961503], [4.187559, 1.266846, 42.148161], [4.187559, 1.26672, 0.325257], [1.651441, 4.572407, 25.124331], [1.651441, 4.572407, 33.310989], [1.651441, 4.572407, 41.497647], [4.570941, 4.186346, 25.774845], [4.570941, 4.186346, 33.961503], [4.570941, 4.186346, 42.148161], [4.570941, 4.18622, 0.325257], [0.442168, 0.106035, 27.496252], [0.442168, 0.106035, 35.68291], [0.442168, 0.106035, 43.869568], [2.477332, 3.025534, 27.496252], [2.477332, 3.025534, 35.68291], [2.477332, 3.025534, 43.869568], [1.268059, 1.652906, 29.868174], [1.268059, 1.652906, 38.054832], [1.268059, 1.652906, 46.24149], [4.187559, 1.266847, 29.21766], [4.187559, 1.266847, 37.404318], [4.187559, 1.266846, 45.590976], [1.651441, 4.572407, 29.868174], [1.651441, 4.572407, 38.054832], [1.651441, 4.572407, 46.24149], [4.570941, 4.186346, 29.21766], [4.570941, 4.186346, 37.404318], [4.570941, 4.186346, 45.590976], [5.396832, 5.733218, 23.402923], [5.396832, 5.733218, 31.589581], [5.396832, 5.733218, 39.776239], [5.396832, 5.733218, 47.962897], [3.361668, 2.813718, 31.589581], [3.361668, 2.813718, 39.776239], [3.361668, 2.813718, 47.962897], [0.0, 0.000127, 25.449588], [0.0, 0.000127, 33.636246], [0.0, 0.000127, 41.822904], [2.9195, 2.919626, 25.449588], [2.9195, 2.919626, 33.636246], [2.9195, 2.919626, 41.822904], [2.9195, 2.9195, 0.0], [0.0, 0.000127, 29.542917], [0.0, 0.000127, 37.729575], [0.0, 0.000127, 45.916233], [2.9195, 2.919626, 29.542917], [2.9195, 2.919626, 37.729575], [2.9195, 2.919626, 45.916233], [2.956305, 5.672154, 27.496252], [2.956305, 5.672154, 35.68291], [2.956305, 5.672154, 43.869568], [5.802195, 2.752654, 27.496252], [5.802195, 2.752654, 35.68291], [5.802195, 2.752654, 43.869568], [2.882695, 0.1671, 23.402923], [2.882695, 0.1671, 31.589581], [2.882695, 0.1671, 39.776239], [2.882695, 0.1671, 47.962897], [0.036805, 3.086599, 31.589581], [0.036805, 3.086599, 39.776239], [0.036805, 3.086599, 47.962897]]}, "structure_after_relaxing_A": {"symbols": ["O", "O", "O", "O", "O", "O", "O", "O", "O", "O", "O", "O", "O", "O", "O", "O", "O", "O", "O", "O", "O", "O", "O", "O", "O", "O", "O", "O", "O", "O", "O", "O", "O", "Zr", "Zr", "Zr", "Zr", "Zr", "Zr", "Zr", "Zr", "Zr", "Zr", "Zr", "Ba", "Ba", "Ba", "Ba", "Ba", "Ba", "Ba", "Ba", "Ba", "Ba", "Ba", "O", "O", "O", "O", "O", "O", "O", "O", "O", "O", "O", "O", "O", "O", "O", "O", "O", "O", "O", "O", "O", "O", "O", "O", "O", "O", "O", "O", "O", "O", "O", "O", "O", "O", "O", "O", "O", "O", "O", "Zr", "Zr", "Zr", "Zr", "Zr", "Zr", "Zr", "Zr", "Zr", "Zr", "Zr", "Zr", "Zr", "Sr", "Sr", "Sr", "Sr", "Sr", "Sr", "Sr", "Sr", "Sr", "Sr", "Sr", "Sr", "Sr"], "cell": [[5.839, 0.0, 0.0], [0.0, 5.839, 0.0], [0.0, 0.000127, 50.009562]], "positions": [[1.278088, 1.657816, -0.217795], [1.30317, 1.616388, 8.51029], [1.302737, 1.618942, 16.996867], [4.22267, 1.303204, 8.510017], [4.231794, 1.31649, 17.038935], [1.640665, 4.577306, -0.218431], [1.61633, 4.535888, 8.51029], [1.614954, 4.538586, 16.991515], [4.53583, 4.222704, 8.510017], [4.526497, 4.234666, 17.036228], [5.97807, 0.014169, 2.130867], [5.83897, 5.7e-05, 10.637692], [5.898981, -0.013576, 19.144012], [2.779694, 2.933979, 2.130875], [2.91953, 2.919557, 10.637692], [2.850259, 2.918634, 19.142452], [1.608869, 1.306897, 4.319509], [1.61633, 1.303227, 12.765094], [1.651412, 1.265636, 21.399169], [4.512048, 1.588561, 4.204556], [4.53583, 1.616411, 12.765368], [4.568423, 1.649334, 21.138587], [1.310146, 4.226399, 4.319804], [1.30317, 4.222727, 12.765094], [1.295958, 4.21816, 21.341544], [4.245956, 4.508051, 4.204681], [4.22267, 4.535911, 12.765368], [4.176506, 4.57968, 21.236942], [-0.031248, 0.003094, 6.384811], [3e-05, 8e-05, 14.892769], [2.950461, 2.922464, 6.384804], [2.91947, 2.91958, 14.892769], [3.106572, 2.827132, 23.362154], [-0.020991, 0.032615, 1.8e-05], [0.0, 4.6e-05, 8.510154], [0.005026, 0.00353, 17.017126], [2.9195, 2.919546, 8.510154], [2.913868, 2.92336, 17.017012], [0.010689, -0.004054, 4.257558], [0.0, 6.9e-05, 12.765231], [-0.008172, 0.008097, 21.270979], [2.908259, 2.915488, 4.257574], [2.9195, 2.919569, 12.765231], [2.932542, 2.923451, 21.26983], [2.923944, -0.007926, 2.149147], [2.919559, 5.7e-05, 10.637692], [2.920081, 0.010061, 19.147463], [5.833869, 2.911462, 2.149205], [5.838941, 2.919557, 10.637692], [5.841682, 2.934047, 19.122184], [2.923934, -0.006753, 6.3852], [2.919441, 8e-05, 14.892769], [-0.004689, 2.912696, 6.385213], [5.9e-05, 2.91958, 14.892769], [0.008819, 2.928706, 23.351498], [1.264542, 1.659855, 25.308583], [1.268059, 1.652906, 33.310989], [1.268834, 1.654928, 41.496332], [4.195194, 1.246637, 25.687712], [4.187559, 1.266846, 33.961503], [4.187768, 1.27025, 42.14913], [4.178369, 1.274674, 0.173208], [1.733298, 4.624352, 25.168414], [1.651441, 4.572407, 33.310989], [1.650693, 4.574506, 41.496406], [4.608654, 4.154831, 25.703034], [4.570941, 4.186346, 33.961503], [4.570697, 4.189719, 42.149166], [4.579367, 4.194179, 0.173175], [0.411186, 0.050266, 27.505146], [0.442168, 0.106035, 35.68291], [0.439898, 0.112908, 43.867024], [2.518291, 3.051185, 27.502055], [2.477332, 3.025534, 35.68291], [2.479277, 3.032304, 43.866983], [1.265916, 1.653317, 29.84495], [1.268059, 1.652906, 38.054832], [1.245811, 1.683098, 46.22706], [4.184193, 1.253721, 29.212505], [4.187559, 1.266847, 37.404318], [4.174502, 1.262444, 45.61136], [1.659176, 4.56982, 29.878451], [1.651441, 4.572407, 38.054832], [1.673196, 4.602615, 46.22692], [4.589537, 4.165196, 29.243723], [4.570941, 4.186346, 37.404318], [4.583533, 4.181912, 45.611382], [5.58131, 5.853927, 23.365827], [5.396253, 5.736855, 31.593447], [5.396832, 5.733218, 39.776239], [5.453682, 5.755973, 47.96074], [3.36344, 2.802395, 31.59257], [3.361668, 2.813718, 39.776239], [3.303992, 2.836437, 47.960763], [0.041844, -0.033166, 25.455215], [0.0, 0.000127, 33.636246], [-0.000487, 0.003015, 41.821025], [2.916528, 2.898434, 25.459453], [2.9195, 2.919626, 33.636246], [2.919799, 2.922528, 41.821003], [2.939702, 2.952208, 3.4e-05], [-0.001972, -0.009024, 29.550105], [0.0, 0.000127, 37.729575], [0.009668, 0.005997, 45.911853], [2.930472, 2.92043, 29.549385], [2.9195, 2.919626, 37.729575], [2.90928, 2.925531, 45.911862], [2.952525, 5.678754, 27.467476], [2.956305, 5.672154, 35.68291], [2.956854, 5.676127, 43.873688], [5.826978, 2.740978, 27.50104], [5.802195, 2.752654, 35.68291], [5.801289, 2.756576, 43.873785], [2.966869, 0.055468, 23.333774], [2.883798, 0.166524, 31.590555], [2.882695, 0.1671, 39.776239], [2.907578, 0.165338, 47.983863], [0.039518, 3.08285, 31.585992], [0.036805, 3.086599, 39.776239], [0.011196, 3.084739, 47.983901]]}}, "run_times": ["r²SCAN relaxation of a strained layer in the DFT code, 4 runs (20 atoms): 24 to 68 s each on 16 vCPUs (AMD EPYC, Intel Xeon).", "r²SCAN bands and permittivity of a strained layer in the DFT code, 2 runs (20 atoms): 70 to 112 s each on 16 vCPUs (AMD EPYC, Intel Xeon).", "r²SCAN, HSE06, dielectric-dependent hybrid and spin–orbit levels of a strained layer in the DFT code, 2 runs (20 atoms): 126 to 135 s each on 16 vCPUs (AMD EPYC).", "r²SCAN relaxation of the superlattice (120 atoms): 419 s on 16 vCPUs (Intel Xeon)."]}